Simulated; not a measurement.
{"formula": "MgAg6Ga", "space_group": "P4/mmm", "property": "electric field gradients and quadrupole couplings", "method": {"name": "r²SCAN", "program": "dft", "known_error": "In our tests on 74 crystals, 83 quadrupole couplings of various elements lay typically 10% from the measured ones, and within 25% four times in five, though small ones can be far off."}, "notes": ["The gradients are for atoms at rest. Vzz is the tensor's principal value of largest size. A coupling is the size of eQVzz/h, for the isotope's tabulated quadrupole moment Q (Stone, IAEA, INDC(NDS)-0833, 2021). A site's number counts its element's sites in the structure's order."], "caution": "Some of these results are doubtful; see the notes after them.", "structure": {"cell": {"a": 5.797, "c": 4.085}, "sites": [["Mg", "1a", 0, 0, 0], ["Ag", "2f", 0, 0.5, 0], ["Ag", "4k", 0.2517, 0.2517, 0.5], ["Ga", "1c", 0.5, 0.5, 0]], "relaxed_in": "r²SCAN", "starting_structure": "a calculated one from the Alexandria database"}, "values": {"sites": {"Mg": {"Vzz_1e21_V_per_m2": -0.33, "asymmetry": 0.0, "isotope": "25Mg", "quadrupole_coupling_size_MHz": 1.6, "highest_NQR_line_MHz": 0.479}, "Ag1": {"Vzz_1e21_V_per_m2": -3.83, "asymmetry": 0.96}, "Ag2": {"Vzz_1e21_V_per_m2": -3.51, "asymmetry": 0.19}, "Ga": {"Vzz_1e21_V_per_m2": 0.63, "asymmetry": 0.0, "Vzz_axis": "along c", "isotope": "69Ga", "quadrupole_coupling_size_MHz": 2.59, "highest_NQR_line_MHz": 1.29}}}, "ground_state": {"method": "r²SCAN", "program": "dft", "energy_above_hull_meV_per_atom": 21, "magnetic_order": "none"}, "notes_on_the_results": {"notes": ["By Löwdin's projections, Ga's p orbital along the axis of Vzz holds 0.89 electrons, and the two across it 0.97 each on average. These counts move charge from anions to cations, so they compare only between sites with like neighbours, and to about 0.03 electron. In our tests an imbalance of under 0.2 electron followed the gradient poorly.", "At Mg, Ag1 and Ag2, a coarser mesh of k-points may change the gradient by up to a quarter, or by 0.04 × 10²¹ V/m² where it is small.", "Where the asymmetry is near 1, Vzz's sign and axis say little."]}, "run_times": {"this_property": ["r²SCAN single point with electric field gradients (8 atoms, 2,744 k-points): 16 s on 16 vCPUs (AMD EPYC).", "r²SCAN single point with electric field gradients (8 atoms, 1,408 k-points): 29 s on 4 vCPUs (AMD EPYC).", "r²SCAN single point (8 atoms, 648 k-points): 25 s on 4 vCPUs (AMD EPYC).", "Together these used 7.9 vCPU-minutes."]}}